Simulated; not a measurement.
{"property": "how strain changes a hop's barrier", "host": "fcc Ir", "formula": "Ir", "defect": "Ge on a site of Ir paired with a vacancy of Ir", "symbol": "Ge_Ir–v_Ir", "method": "Plane-wave PAW DFT, in a supercell of 108 sites with 4×4×4 k-points, Methfessel–Paxton smearing of 0.2 eV and the defect's own symmetry, at 0 K and without vibrations, dispersion or spin–orbit coupling. The starts are the lowest form and the highest saddle of the lowest path for long-range travel that a search with elastic bands had found in r²SCAN, without strain and with an older build. That path keeps the vacancy within 3.9 Å of the guest. PBEsol relaxed the atoms to 0.005 eV/Å without strain, and to 0.01 at each strain of the series. The saddle, to twice those forces, came from a minimum-mode search on 2×2×2 k-points that tested its curvature and order once but not its ends, and was mostly followed by relaxations across that mode and our own Newton steps along it. r²SCAN and RPBE each moved the atoms again, without strain. Each method has its own lattice and elastic constants, and its cutoff's middle is 390 eV in PBEsol, 570 eV in r²SCAN and 390 eV in RPBE. Each relaxed cell was searched for lower electronic states of that symmetry. A strained one starts from the unstrained structure and magnetic order, so another form may come lower under strain. Dipoles come from the stress less the perfect supercell's, averaged over the defect's own symmetry.", "known_error": "This kind missed its check against measurements. The main methods missed five measured migration volumes, all small and four of them in metals, by 93% of their mean size on average, and one in its sign. PBEsol came within 15% on average of ten activation volumes of diffusion in Cu, Ag, Au and Al, but those are mostly the vacancy's formation. Five interstitials' anisotropies at rest in bcc metals came within 4% on average, though four were measured only as one range. No compound or saddle's anisotropy was checked. The k-mesh suits the barrier and the migration volume, in which its error mostly cancels, but is coarse for each state's own relaxation volume and dipole. ", "definitions": "Strain and stress are positive in tension. The conventional cell's a lies along x and its b in the plane of x and y, and tensors are listed as xx, yy, zz, yz, xz and xy. The elastic dipole is minus the formation energy's slope in the strain, with the atoms' chemical potentials fixed. The relaxation volume is that energy's slope in the pressure, where 1 Å³ is 6.24 meV/GPa. It's the crystal's change of volume at a fixed number of sites. An atom's listed neighbours are only its nearest, and may leave out bonds that are over about a tenth longer. So these volumes and the series leave out the new site that a vacancy's atom may take elsewhere, which its formation volume and enthalpy would include. The barrier is the saddle's energy over the lowest form's, which needn't lie beside it, and leaves out the defect's formation. The migration dipole is the saddle's less the mean over the lowest form's orientations, and a positive migration volume means that pressure raises the barrier. Under biaxial strain the crystal is a film on the named plane with a free face, and under uniaxial stress a bar along the named direction with free sides, both by linear elasticity. Slopes are for the printed orientation under each equivalent plane or direction. The series takes at each sign the one that lowers the energy most, as if the defect could turn, and does so for the form and the saddle separately, so it gives the easiest copy of this hop, which needn't be enough for long-range travel. The barrier's slopes hold only while a strain splits the lowest form's orientations by less than kT.", "notes": [], "host_crystal": {"space_group": "Fm-3m", "a_b_c_Å": {"PBEsol": [3.83, 3.83, 3.83], "r²SCAN": [3.845, 3.845, 3.845], "RPBE": [3.886, 3.886, 3.886]}, "volume_per_atom_Å3": {"PBEsol": 14.05, "r²SCAN": 14.21, "RPBE": 14.67}, "bulk_modulus_GPa": {"PBEsol": 387, "r²SCAN": 378, "RPBE": 332}, "elastic_constants_in_PBEsol_GPa": {"C11": 649, "C12": 257, "C44": 286}}, "lowest_form": {"structure_in_PBEsol": {"point_group_within_0.04_Å": "mm2", "in_words": "One Ge has 10 Ir at 2.58 to 2.86 Å, and lies 0.29 Å from a site of Ir, which in the perfect crystal has 12 neighbours at a mean 2.71 Å. A site of Ir, which in the perfect crystal has 12 neighbours at a mean 2.71 Å, is empty, with 1 Ge at 2.42 Å and 11 Ir at 2.67 to 2.70 Å from its middle.", "nearest_atoms_Å": ["Ge -0.85 -0.85 0.00", "Ir 0.86 -1.05 1.92", "Ir 0.86 -1.05 -1.92", "Ir -1.05 0.86 1.92", "Ir -1.05 0.86 -1.92", "Ir -1.04 2.74 0.00", "Ir 0.86 2.75 1.89", "Ir 2.75 0.86 1.89", "Ir 2.74 -1.04 0.00", "Ir 0.86 2.75 -1.89", "Ir 2.75 0.86 -1.89", "Ir 2.75 2.75 0.00", "Ir -2.97 0.86 0.00", "Ir 0.86 -2.97 0.00", "Ir -1.06 -2.98 -1.91", "Ir -2.98 -1.06 1.91", "Ir -1.06 -2.98 1.91", "Ir -2.98 -1.06 -1.91"]}, "Bader_charges_and_volumes_in_PBEsol": "Ge +0.71 e and 11.9 Å³", "elastic_dipole_eV": {"PBEsol": [-11.3, -11.3, -10.8, 0.0, 0.0, -0.8], "r²SCAN": [-11.2, -11.2, -11.0, 0.0, 0.0, -0.7], "RPBE": [-9.5, -9.5, -9.0, 0.0, 0.0, -0.8]}, "relaxation_volume_Å3": {"PBEsol": -4.6, "r²SCAN": -4.7, "RPBE": -4.5}}, "saddle": {"structure_in_PBEsol": {"point_group_within_0.04_Å": "m", "in_words": "One Ge has 1 Ir at 2.34 Å and 7 Ir at 2.50 to 2.73 Å, and lies 0.31 Å from a site of Ir, which in the perfect crystal has 12 neighbours at a mean 2.71 Å. One Ir lies between the sites, with 1 Ge at 2.34 Å, 2 Ir at 2.49 Å and 3 Ir at 2.66 to 2.74 Å. A site of Ir, which in the perfect crystal has 12 neighbours at a mean 2.71 Å, is empty, with 10 Ir at 2.65 to 2.81 Å and 1 Ge at 2.97 Å from its middle. A second has the same distances.", "nearest_atoms_Å": ["Ge -0.72 -1.61 0.72", "Ir 0.11 0.41 -0.11", "Ir -0.68 2.63 0.68", "Ir 1.33 -1.39 -1.33", "Ir -2.60 -3.26 0.65", "Ir -0.65 -3.26 2.60", "Ir 1.29 -3.24 0.65", "Ir -0.65 -3.24 -1.29", "Ir -2.57 -1.30 2.57", "Ir 1.24 0.60 -3.13", "Ir 3.13 0.60 -1.24", "Ir -2.52 0.64 0.63", "Ir -0.63 0.64 2.52", "Ir 1.25 2.52 -1.25", "Ir 1.28 -1.28 2.55", "Ir -2.55 -1.28 -1.28", "Ir 3.16 0.61 2.54", "Ir -2.54 0.61 -3.16", "Ir 3.16 -1.30 0.66", "Ir -0.66 -1.30 -3.16"]}, "Bader_charges_and_volumes_in_PBEsol": "Ge +0.74 e and 10.3 Å³; Ir -0.09 e and 17.5 Å³", "elastic_dipole_eV": {"PBEsol": [-8.8, 2.6, -8.8, 3.4, 0.1, -3.4], "r²SCAN": [-8.1, 2.5, -8.1, 3.3, 0.4, -3.3], "RPBE": [-6.8, 3.2, -6.8, 3.1, 0.3, -3.1]}, "relaxation_volume_Å3": {"PBEsol": -2.1, "r²SCAN": -1.9, "RPBE": -1.7}}, "hop": {"largest_moves_between_its_ends": "Ir by (1.9, 0.0, 1.9) Å", "barrier_eV": {"PBEsol": 2.3, "r²SCAN": 2.17, "RPBE": 2.06}, "migration_dipole_eV": {"PBEsol": [2.3, 13.7, 2.3, 3.4, 0.1, -3.4], "r²SCAN": [3.0, 13.7, 3.0, 3.3, 0.4, -3.3], "RPBE": [2.5, 12.6, 2.5, 3.1, 0.3, -3.1]}, "migration_volume_Å3": {"PBEsol": 2.5, "r²SCAN": 2.8, "RPBE": 2.8}, "slopes_of_the_barrier": {"meV_per_%_of_biaxial_strain": {"(1 1 1), (1 -1 1)": {"PBEsol": -90, "r²SCAN": -94, "RPBE": -85}, "(1 -1 -1)": {"PBEsol": -24, "r²SCAN": -34, "RPBE": -29}, "(1 1 -1)": {"PBEsol": -161, "r²SCAN": -169, "RPBE": -153}}, "meV_per_%_of_strain_under_uniaxial_stress": {"[1 0 0], [0 0 1]": {"PBEsol": 22, "r²SCAN": 17, "RPBE": 17}, "[0 1 0]": {"PBEsol": -124, "r²SCAN": -120, "RPBE": -112}}}, "classical_rates_with_an_assumed_prefactor_of_1e13_per_s": {"at_400_°C": {"log10_of_hops_per_s": {"PBEsol": -4.2, "r²SCAN": -3.3, "RPBE": -2.5}, "factor_at_1_GPa_of_pressure": {"PBEsol": 0.76, "r²SCAN": 0.74, "RPBE": 0.74}, "range_of_the_methods_in_decades": 1.8}}}, "agreement_of_the_methods": "Each of the defect's volumes and slopes has 3 methods. Of the 8 that aren't close to zero, they agree on every sign, and their range is a median 10% of the largest size.", "series_in_PBEsol": {"hydrostatic_pressure": {"volume_change_%": [-1.5, 0.0, 1.5], "pressure_GPa": [6.04, 0.0, -5.57], "lowest_form": {"mean_distance_from_Ge_to_its_10_nearest_Ir_Å": [2.701, 2.72, 2.741], "mean_distance_from_an_empty_site_of_Ir_to_its_neighbours_Å": [2.645, 2.66, 2.676]}, "saddle": {"mean_distance_from_Ge_to_its_5_nearest_Ir_Å": [2.497, 2.506, 2.514], "mean_distance_from_an_empty_site_of_Ir_to_its_neighbours_less_any_that_has_left_its_site_Å": [2.713, 2.73, 2.747]}, "barrier_eV": [2.394, 2.303, 2.212]}, "biaxial_strain_on_(1 1 1)_unless_another_is_named": {"strain_%": [-2.0, -1.0, 0.0, 1.0, 2.0], "stress_GPa": [-19.63, -9.21, 0.0, 8.11, 15.22], "volume_change_per_unit_strain": 1.49, "lowest_form": {"plane": ["(1 -1 -1)", "(1 -1 -1)", null, "(1 1 1)", "(1 1 1)"], "mean_distance_from_Ge_to_its_10_nearest_Ir_Å": [2.69, 2.704, 2.72, 2.745, 2.773], "mean_distance_from_an_empty_site_of_Ir_to_its_neighbours_Å": [2.631, 2.646, 2.66, 2.676, 2.692]}, "saddle": {"plane": ["(1 -1 -1)", "(1 -1 -1)", null, "(1 1 -1)", "(1 1 -1)"], "mean_distance_from_Ge_to_its_5_nearest_Ir_Å": [2.469, 2.488, 2.506, 2.511, 2.516], "mean_distance_from_an_empty_site_of_Ir_to_its_neighbours_less_any_that_has_left_its_site_Å": [2.699, 2.714, 2.73, 2.746, 2.763]}, "barrier_eV": [2.342, 2.328, 2.303, 2.149, 1.993]}, "uniaxial_stress_along_[1 0 0]_unless_another_is_named": {"strain_%": [-1.0, 0.0, 1.0], "stress_GPa": [-5.1, 0.0, 4.96], "volume_change_per_unit_strain": 0.43, "lowest_form": {"direction": ["[1 0 0]", null, "[0 0 1]"], "mean_distance_from_Ge_to_its_10_nearest_Ir_Å": [2.718, 2.72, 2.733], "mean_distance_from_an_empty_site_of_Ir_to_its_neighbours_Å": [2.656, 2.66, 2.664]}, "saddle": {"direction": ["[1 0 0]", null, "[0 1 0]"], "mean_distance_from_Ge_to_its_5_nearest_Ir_Å": [2.509, 2.506, 2.518], "mean_distance_from_an_empty_site_of_Ir_to_its_neighbours_less_any_that_has_left_its_site_Å": [2.724, 2.73, 2.734]}, "barrier_eV": [2.276, 2.303, 2.184]}}, "run_times": ["PBEsol relaxation and search for lower states of the perfect supercell, in the DFT code (108 atoms): 64 s on 32 vCPUs (AMD EPYC).", "PBEsol relaxation and search for lower states, in the DFT code (107 atoms): 423 s on 32 vCPUs (AMD EPYC).", "PBEsol relaxations and searches for lower states under strain of the perfect supercell, in the DFT code, 7 runs (108 atoms): 132 to 537 s each on 32 vCPUs (AMD EPYC).", "PBEsol relaxations and searches for lower states under strain, in the DFT code, 3 runs (107 atoms): 945 to 2,296 s each on 32 vCPUs (AMD EPYC, Intel Xeon).", "PBEsol saddle search, in the DFT code (107 atoms): 743 s on 32 vCPUs (AMD EPYC).", "PBEsol saddle search and search for lower states, in the DFT code (107 atoms): 670 s on 32 vCPUs (AMD EPYC).", "PBEsol saddle searches and searches for lower states under strain, in the DFT code, 3 runs (107 atoms): 1,175 to 2,572 s each on 32 vCPUs (AMD EPYC).", "r²SCAN relaxation and search for lower states of the perfect supercell, in the DFT code (108 atoms): 136 s on 32 vCPUs (AMD EPYC).", "r²SCAN relaxation and search for lower states, in the DFT code (107 atoms): 1,072 s on 32 vCPUs (AMD EPYC).", "r²SCAN saddle search and search for lower states, in the DFT code (107 atoms): 1,680 s on 32 vCPUs (Intel Xeon).", "RPBE relaxation and search for lower states of the perfect supercell, in the DFT code (108 atoms): 66 s on 32 vCPUs (AMD EPYC).", "RPBE relaxation and search for lower states, in the DFT code (107 atoms): 447 s on 32 vCPUs (AMD EPYC).", "RPBE saddle search and search for lower states, in the DFT code (107 atoms): 472 s on 32 vCPUs (AMD EPYC)."]}